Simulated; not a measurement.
{"series": "Ions by the loss of X from NbX2, in the gas", "what_changes": "the ligand X", "about": "These values are gathered from the members' own records, and the series may have further members that aren't given here. A pair of members is compared in the methods that have both. The methods disagree on it if two put it in opposite orders, each by more than any stated margin, and it's otherwise too close to tell if one is within that margin. Signs are counted likewise. A percentage is null where the mean size is within the margin. Agreement between methods doesn't show that they're right.", "quantities": [{"quantity": "the threshold at 0 K of dissociative attachment, with the electron on what is lost, in eV", "methods_and_checks": ["A threshold is the least energy that an electron has to bring for the parts at rest, with no barrier or resonance calculated, and a negative one means that the step gives out energy. Single points in PySCF, in a triple-zeta basis with diffuse functions (quadruple zeta for CCSD(T)), on ωB97X-D3(BJ) structures, with a shared spin–orbit shift and, unless the value is vertical, zero-point energy. A member may never have been made. Each ion has the lowest form that any start reached. Other isomers weren't searched for, and may lie lower. Thresholds of attachment aren't checked against measurements."], "members": [{"member": "e⁻ + NbH2 → NbH + H⁻ (X = H)", "ωB97M-V": 1.99, "PBE0-D3(BJ)": 1.99, "r²SCAN-D4": 1.94, "B2GP-PLYP-D3(BJ)": 2.14, "CCSD(T)": 2.0}, {"member": "e⁻ + NbMe2 → NbMe + CH3⁻ (X = Me)", "ωB97M-V": 2.77, "PBE0-D3(BJ)": 2.8, "r²SCAN-D4": 2.75, "B2GP-PLYP-D3(BJ)": 2.86, "CCSD(T)": 2.78}, {"member": "e⁻ + NbF2 → NbF + F⁻ (X = F)", "ωB97M-V": 3.25, "PBE0-D3(BJ)": 3.23, "r²SCAN-D4": 3.29, "B2GP-PLYP-D3(BJ)": 3.35, "CCSD(T)": 3.37}, {"member": "e⁻ + NbCl2 → NbCl + Cl⁻ (X = Cl)", "ωB97M-V": 1.42, "PBE0-D3(BJ)": 1.43, "r²SCAN-D4": 1.42, "B2GP-PLYP-D3(BJ)": 1.6, "CCSD(T)": 1.6}, {"member": "e⁻ + NbBr2 → NbBr + Br⁻ (X = Br)", "ωB97M-V": 1.0, "PBE0-D3(BJ)": 1.03, "r²SCAN-D4": 1.01, "B2GP-PLYP-D3(BJ)": 1.22, "CCSD(T)": 1.18}, {"member": "e⁻ + NbI2 → NbI + I⁻ (X = I)", "ωB97M-V": 0.45, "PBE0-D3(BJ)": 0.51, "r²SCAN-D4": 0.47, "B2GP-PLYP-D3(BJ)": 0.74, "CCSD(T)": 0.66}, {"member": "e⁻ + Nb(NH2)2 → Nb(NH2) + NH2⁻ (X = NH2, amido)", "ωB97M-V": 3.34, "PBE0-D3(BJ)": 3.33, "r²SCAN-D4": 3.28, "B2GP-PLYP-D3(BJ)": 3.43, "CCSD(T)": 3.36}, {"member": "e⁻ + Nb(NMe2)2 → Nb(NMe2) + NMe2⁻ (X = NMe2, dimethylamido)", "ωB97M-V": 3.07, "PBE0-D3(BJ)": 3.04, "r²SCAN-D4": 2.97, "B2GP-PLYP-D3(BJ)": 3.24, "CCSD(T)": 3.24}, {"member": "e⁻ + Nb(NEt2)2 → Nb(NEt2) + NEt2⁻ (X = NEt2, diethylamido)", "ωB97M-V": 3.01, "PBE0-D3(BJ)": 2.97, "r²SCAN-D4": 2.86, "B2GP-PLYP-D3(BJ)": 3.17}, {"member": "e⁻ + Nb(OH)2 → Nb(OH) + OH⁻ (X = OH, hydroxo)", "ωB97M-V": 3.81, "PBE0-D3(BJ)": 3.79, "r²SCAN-D4": 3.77, "B2GP-PLYP-D3(BJ)": 3.93, "CCSD(T)": 3.91}, {"member": "e⁻ + Nb(OMe)2 → Nb(OMe) + OCH3⁻ (X = OMe, methoxo)", "ωB97M-V": 3.66, "PBE0-D3(BJ)": 3.61, "r²SCAN-D4": 3.56, "B2GP-PLYP-D3(BJ)": 3.87, "CCSD(T)": 3.85}, {"member": "e⁻ + Nb(OEt)2 → Nb(OEt) + OEt⁻ (X = OEt, ethoxo)", "ωB97M-V": 3.54, "PBE0-D3(BJ)": 3.49, "r²SCAN-D4": 3.41, "B2GP-PLYP-D3(BJ)": 3.74, "CCSD(T)": 3.73}, {"member": "e⁻ + Nb(SH)2 → Nb(SH) + SH⁻ (X = SH, sulfanyl)", "ωB97M-V": 1.43, "PBE0-D3(BJ)": 1.45, "r²SCAN-D4": 1.43, "B2GP-PLYP-D3(BJ)": 1.6, "CCSD(T)": 1.53}], "agreement": {"margin": 0.05, "all methods": {"on_each_member's_sign": {"agree": 13, "disagree": 0}, "on_each_pair's_order": {"agree": 76, "disagree": 0, "too_close_to_tell": 2}}, "PBE0-D3(BJ) against ωB97M-V": {"on_each_member's_sign": {"agree": 13, "disagree": 0}, "on_each_pair's_order": {"agree": 77, "disagree": 0, "too_close_to_tell": 1}, "mean_difference": -0.00538, "mean_absolute_difference_as_percent_of_the_mean_size": 1.1, "mean_absolute_difference_in_changes_between_members_as_percent_of_their_mean_size": 3.1}, "r²SCAN-D4 against ωB97M-V": {"on_each_member's_sign": {"agree": 13, "disagree": 0}, "on_each_pair's_order": {"agree": 76, "disagree": 0, "too_close_to_tell": 2}, "mean_difference": -0.0446, "mean_absolute_difference_as_percent_of_the_mean_size": 2.2, "mean_absolute_difference_in_changes_between_members_as_percent_of_their_mean_size": 5.5}, "B2GP-PLYP-D3(BJ) against ωB97M-V": {"on_each_member's_sign": {"agree": 13, "disagree": 0}, "on_each_pair's_order": {"agree": 77, "disagree": 0, "too_close_to_tell": 1}, "mean_difference": 0.165, "mean_absolute_difference_as_percent_of_the_mean_size": 6.6, "mean_absolute_difference_in_changes_between_members_as_percent_of_their_mean_size": 5.1}, "CCSD(T) against ωB97M-V": {"on_each_member's_sign": {"agree": 12, "disagree": 0}, "on_each_pair's_order": {"agree": 64, "disagree": 0, "too_close_to_tell": 2}, "mean_difference": 0.123, "mean_absolute_difference_as_percent_of_the_mean_size": 5.0, "mean_absolute_difference_in_changes_between_members_as_percent_of_their_mean_size": 6.4}}}, {"quantity": "the threshold at 0 K of dissociative ionisation, in eV", "methods_and_checks": ["A threshold is the least energy that an electron has to bring for the parts at rest, with no barrier or resonance calculated, and a negative one means that the step gives out energy. Single points in PySCF, in a triple-zeta basis with diffuse functions (quadruple zeta for CCSD(T)), on ωB97X-D3(BJ) structures, with a shared spin–orbit shift and, unless the value is vertical, zero-point energy. A member may never have been made. Each ion has the lowest form that any start reached. Other isomers weren't searched for, and may lie lower. The check that follows covers only the members that are marked as within it. On 16 measured thresholds of dissociative ionisation (of halomethanes, three hydrides and three carbonyls), ωB97M-V is off by a mean of 0.25 eV (2.1%), which passes the limit of 3% that was set beforehand, as do its trends."], "members": [{"member": "e⁻ + NbH2 → NbH⁺ + H + 2 e⁻ (X = H)", "ωB97M-V": 9.68, "PBE0-D3(BJ)": 9.71, "r²SCAN-D4": 9.88, "B2GP-PLYP-D3(BJ)": 9.63, "CCSD(T)": 9.77}, {"member": "e⁻ + NbMe2 → NbMe⁺ + CH3 + 2 e⁻ (X = Me)", "ωB97M-V": 9.42, "PBE0-D3(BJ)": 9.49, "r²SCAN-D4": 9.41, "B2GP-PLYP-D3(BJ)": 9.44, "CCSD(T)": 9.52}, {"member": "e⁻ + NbF2 → NbF⁺ + F + 2 e⁻ (X = F)", "note": "In B2GP-PLYP-D3(BJ), NbF⁺ slid away from the electronic state that it started in.", "ωB97M-V": 13.79, "PBE0-D3(BJ)": 13.83, "r²SCAN-D4": 13.98, "B2GP-PLYP-D3(BJ)": 13.98, "CCSD(T)": 14.11}, {"member": "e⁻ + NbCl2 → NbCl⁺ + Cl + 2 e⁻ (X = Cl)", "ωB97M-V": 12.17, "PBE0-D3(BJ)": 12.21, "r²SCAN-D4": 12.3, "B2GP-PLYP-D3(BJ)": 12.22, "CCSD(T)": 12.26}, {"member": "e⁻ + NbBr2 → NbBr⁺ + Br + 2 e⁻ (X = Br)", "ωB97M-V": 11.36, "PBE0-D3(BJ)": 11.47, "r²SCAN-D4": 11.56, "B2GP-PLYP-D3(BJ)": 11.49, "CCSD(T)": 11.52}, {"member": "e⁻ + NbI2 → NbI⁺ + I + 2 e⁻ (X = I)", "note": "The spin–orbit shift, which is only rough for a transition metal's ions, is 0.31 eV for this value.", "ωB97M-V": 10.44, "PBE0-D3(BJ)": 10.56, "r²SCAN-D4": 10.57, "B2GP-PLYP-D3(BJ)": 10.59, "CCSD(T)": 10.56}, {"member": "e⁻ + Nb(NH2)2 → Nb(NH2)⁺ + NH2 + 2 e⁻ (X = NH2, amido)", "ωB97M-V": 10.45, "PBE0-D3(BJ)": 10.51, "r²SCAN-D4": 10.57, "B2GP-PLYP-D3(BJ)": 10.58, "CCSD(T)": 10.7}, {"member": "e⁻ + Nb(NMe2)2 → Nb(NMe2)⁺ + NMe2 + 2 e⁻ (X = NMe2, dimethylamido)", "ωB97M-V": 9.48, "PBE0-D3(BJ)": 9.5, "r²SCAN-D4": 9.49, "B2GP-PLYP-D3(BJ)": 9.65, "CCSD(T)": 9.77}, {"member": "e⁻ + Nb(NEt2)2 → Nb(NEt2)⁺ (rearranged) + NEt2 + 2 e⁻ (X = NEt2, diethylamido)", "note": "Nb(NEt2)⁺ has 2 new Nb–C contacts at a bonding distance (2.71, 2.73 Å). So this value isn't comparable with an intact ion's.", "ωB97M-V": 9.22, "PBE0-D3(BJ)": 9.24, "r²SCAN-D4": 9.21, "B2GP-PLYP-D3(BJ)": 9.42}, {"member": "e⁻ + Nb(OH)2 → Nb(OH)⁺ + OH + 2 e⁻ (X = OH, hydroxo)", "ωB97M-V": 11.98, "PBE0-D3(BJ)": 11.97, "r²SCAN-D4": 12.03, "B2GP-PLYP-D3(BJ)": 12.1, "CCSD(T)": 12.16}, {"member": "e⁻ + Nb(OMe)2 → Nb(OMe)⁺ + OCH3 + 2 e⁻ (X = OMe, methoxo)", "ωB97M-V": 11.19, "PBE0-D3(BJ)": 11.16, "r²SCAN-D4": 11.15, "B2GP-PLYP-D3(BJ)": 11.35, "CCSD(T)": 11.43}, {"member": "e⁻ + Nb(OEt)2 → Nb(OEt)⁺ + OEt + 2 e⁻ (X = OEt, ethoxo)", "note": "OEt keeps 1 imaginary mode, of up to 64i cm⁻¹, which pushing the atoms that way didn't remove.", "ωB97M-V": 11.06, "PBE0-D3(BJ)": 11.02, "r²SCAN-D4": 11.0, "B2GP-PLYP-D3(BJ)": 11.21, "CCSD(T)": 11.32}, {"member": "e⁻ + Nb(SH)2 → Nb(SH)⁺ + SH + 2 e⁻ (X = SH, sulfanyl)", "ωB97M-V": 10.6, "PBE0-D3(BJ)": 10.7, "r²SCAN-D4": 10.76, "B2GP-PLYP-D3(BJ)": 10.72, "CCSD(T)": 10.81}], "agreement": {"margin": 0.05, "all methods": {"on_each_member's_sign": {"agree": 13, "disagree": 0}, "on_each_pair's_order": {"agree": 74, "disagree": 0, "too_close_to_tell": 4}}, "PBE0-D3(BJ) against ωB97M-V": {"on_each_member's_sign": {"agree": 13, "disagree": 0}, "on_each_pair's_order": {"agree": 76, "disagree": 0, "too_close_to_tell": 2}, "mean_difference": 0.0408, "mean_absolute_difference_as_percent_of_the_mean_size": 0.5, "mean_absolute_difference_in_changes_between_members_as_percent_of_their_mean_size": 4.0}, "r²SCAN-D4 against ωB97M-V": {"on_each_member's_sign": {"agree": 13, "disagree": 0}, "on_each_pair's_order": {"agree": 77, "disagree": 0, "too_close_to_tell": 1}, "mean_difference": 0.0823, "mean_absolute_difference_as_percent_of_the_mean_size": 0.9, "mean_absolute_difference_in_changes_between_members_as_percent_of_their_mean_size": 7.5}, "B2GP-PLYP-D3(BJ) against ωB97M-V": {"on_each_member's_sign": {"agree": 13, "disagree": 0}, "on_each_pair's_order": {"agree": 75, "disagree": 0, "too_close_to_tell": 3}, "mean_difference": 0.118, "mean_absolute_difference_as_percent_of_the_mean_size": 1.2, "mean_absolute_difference_in_changes_between_members_as_percent_of_their_mean_size": 5.2}, "CCSD(T) against ωB97M-V": {"on_each_member's_sign": {"agree": 12, "disagree": 0}, "on_each_pair's_order": {"agree": 64, "disagree": 0, "too_close_to_tell": 2}, "mean_difference": 0.193, "mean_absolute_difference_as_percent_of_the_mean_size": 1.8, "mean_absolute_difference_in_changes_between_members_as_percent_of_their_mean_size": 6.7}}}, {"quantity": "the threshold at 0 K of dissociative attachment, with the electron on what remains, in eV", "methods_and_checks": ["A threshold is the least energy that an electron has to bring for the parts at rest, with no barrier or resonance calculated, and a negative one means that the step gives out energy. Single points in PySCF, in a triple-zeta basis with diffuse functions (quadruple zeta for CCSD(T)), on ωB97X-D3(BJ) structures, with a shared spin–orbit shift and, unless the value is vertical, zero-point energy. A member may never have been made. Each ion has the lowest form that any start reached. Other isomers weren't searched for, and may lie lower. Thresholds of attachment aren't checked against measurements."], "members": [{"member": "e⁻ + NbH2 → NbH⁻ + H (X = H)", "note": "The methods disagree on the spin of NbH⁻: the sextet is lower in PBE0-D3(BJ) and r²SCAN-D4, by up to 0.25 eV. The relaxed NbH⁻ is taken as the quartet in every method. In the reference determinant of B2GP-PLYP-D3(BJ), NbH⁻ is a mixture of spins (⟨S²⟩ is 4.09, against 3.75 for a pure quartet), which makes B2GP-PLYP-D3(BJ) less sure.", "ωB97M-V": 2.04, "PBE0-D3(BJ)": 2.05, "r²SCAN-D4": 2.09, "B2GP-PLYP-D3(BJ)": 2.04, "CCSD(T)": 1.88}, {"member": "e⁻ + NbMe2 → NbMe⁻ + CH3 (X = Me)", "note": "The methods disagree on the spin of NbMe⁻: the sextet is lower in PBE0-D3(BJ) and r²SCAN-D4, by up to 0.17 eV. The relaxed NbMe⁻ is taken as the quartet in every method. In the reference determinant of B2GP-PLYP-D3(BJ), NbMe⁻ is a mixture of spins (⟨S²⟩ is 4.17, against 3.75 for a pure quartet), which makes B2GP-PLYP-D3(BJ) less sure.", "ωB97M-V": 2.14, "PBE0-D3(BJ)": 2.24, "r²SCAN-D4": 2.12, "B2GP-PLYP-D3(BJ)": 2.23, "CCSD(T)": 2.02}, {"member": "e⁻ + NbF2 → NbF⁻ + F (X = F)", "note": "The methods disagree on the spin of NbF⁻: the sextet is lower in r²SCAN-D4, by up to 0.13 eV. The relaxed NbF⁻ is taken as the quartet in every method.", "ωB97M-V": 5.66, "PBE0-D3(BJ)": 5.72, "r²SCAN-D4": 5.88, "B2GP-PLYP-D3(BJ)": 5.83, "CCSD(T)": 5.67}, {"member": "e⁻ + NbCl2 → NbCl⁻ + Cl (X = Cl)", "note": "The quartet of NbCl⁻ lies too close to its sextet to be sure of its spin.", "ωB97M-V": 3.99, "PBE0-D3(BJ)": 3.84, "r²SCAN-D4": 3.83, "B2GP-PLYP-D3(BJ)": 4.15, "CCSD(T)": 4.05}, {"member": "e⁻ + NbBr2 → NbBr⁻ + Br (X = Br)", "note": "The quartet of NbBr⁻ lies too close to its sextet to be sure of its spin.", "ωB97M-V": 3.12, "PBE0-D3(BJ)": 3.08, "r²SCAN-D4": 3.09, "B2GP-PLYP-D3(BJ)": 3.4, "CCSD(T)": 3.26}, {"member": "e⁻ + NbI2 → NbI⁻ + I (X = I)", "note": "The quartet of NbI⁻ lies too close to its sextet to be sure of its spin.", "ωB97M-V": 2.12, "PBE0-D3(BJ)": 2.14, "r²SCAN-D4": 2.1, "B2GP-PLYP-D3(BJ)": 2.48, "CCSD(T)": 2.29}, {"member": "e⁻ + Nb(NH2)2 → Nb(NH2)⁻ + NH2 (X = NH2, amido)", "note": "In the reference determinant of B2GP-PLYP-D3(BJ), Nb(NH2)⁻ is a mixture of spins (⟨S²⟩ is 4.11, against 3.75 for a pure quartet), which makes B2GP-PLYP-D3(BJ) less sure.", "ωB97M-V": 3.43, "PBE0-D3(BJ)": 3.48, "r²SCAN-D4": 3.45, "B2GP-PLYP-D3(BJ)": 3.56, "CCSD(T)": 3.35}, {"member": "e⁻ + Nb(NMe2)2 → Nb(NMe2)⁻ + NMe2 (X = NMe2, dimethylamido)", "note": "In the reference determinant of B2GP-PLYP-D3(BJ), Nb(NMe2)⁻ is a mixture of spins (⟨S²⟩ is 4.11, against 3.75 for a pure quartet), which makes B2GP-PLYP-D3(BJ) less sure.", "ωB97M-V": 2.94, "PBE0-D3(BJ)": 3.07, "r²SCAN-D4": 3.03, "B2GP-PLYP-D3(BJ)": 3.23, "CCSD(T)": 3.05}, {"member": "e⁻ + Nb(NEt2)2 → Nb(NEt2)⁻ + NEt2 (X = NEt2, diethylamido)", "note": "In the reference determinant of B2GP-PLYP-D3(BJ), Nb(NEt2)⁻ is a mixture of spins (⟨S²⟩ is 4.11, against 3.75 for a pure quartet), which makes B2GP-PLYP-D3(BJ) less sure.", "ωB97M-V": 3.06, "PBE0-D3(BJ)": 3.19, "r²SCAN-D4": 3.13, "B2GP-PLYP-D3(BJ)": 3.37}, {"member": "e⁻ + Nb(OH)2 → Nb(OH)⁻ + OH (X = OH, hydroxo)", "ωB97M-V": 4.77, "PBE0-D3(BJ)": 4.82, "r²SCAN-D4": 4.86, "B2GP-PLYP-D3(BJ)": 5.0, "CCSD(T)": 4.81}, {"member": "e⁻ + Nb(OMe)2 → Nb(OMe)⁻ + OCH3 (X = OMe, methoxo)", "ωB97M-V": 4.42, "PBE0-D3(BJ)": 4.49, "r²SCAN-D4": 4.48, "B2GP-PLYP-D3(BJ)": 4.76, "CCSD(T)": 4.57}, {"member": "e⁻ + Nb(OEt)2 → Nb(OEt)⁻ + OEt (X = OEt, ethoxo)", "note": "In the reference determinant of B2GP-PLYP-D3(BJ), Nb(OEt)⁻ is a mixture of spins (⟨S²⟩ is 4.06, against 3.75 for a pure quartet), which makes B2GP-PLYP-D3(BJ) less sure. OEt keeps 1 imaginary mode, of up to 64i cm⁻¹, which pushing the atoms that way didn't remove.", "ωB97M-V": 4.37, "PBE0-D3(BJ)": 4.46, "r²SCAN-D4": 4.44, "B2GP-PLYP-D3(BJ)": 4.73, "CCSD(T)": 4.55}, {"member": "e⁻ + Nb(SH)2 → Nb(SH)⁻ + SH (X = SH, sulfanyl)", "note": "The methods disagree on the spin of Nb(SH)⁻: the sextet is lower in PBE0-D3(BJ) and r²SCAN-D4, by up to 0.22 eV. The relaxed Nb(SH)⁻ is taken as the quartet in every method. In the reference determinant of CCSD(T), Nb(SH)⁻ is a mixture of spins (⟨S²⟩ is 4.10, against 3.75 for a pure quartet), which makes CCSD(T) and B2GP-PLYP-D3(BJ) less sure.", "ωB97M-V": 2.77, "PBE0-D3(BJ)": 2.91, "r²SCAN-D4": 2.95, "B2GP-PLYP-D3(BJ)": 2.94, "CCSD(T)": 2.73}], "agreement": {"margin": 0.05, "all methods": {"on_each_member's_sign": {"agree": 13, "disagree": 0}, "on_each_pair's_order": {"agree": 72, "disagree": 2, "too_close_to_tell": 4}}, "PBE0-D3(BJ) against ωB97M-V": {"on_each_member's_sign": {"agree": 13, "disagree": 0}, "on_each_pair's_order": {"agree": 74, "disagree": 1, "too_close_to_tell": 3}, "mean_difference": 0.0508, "mean_absolute_difference_as_percent_of_the_mean_size": 2.3, "mean_absolute_difference_in_changes_between_members_as_percent_of_their_mean_size": 6.6}, "r²SCAN-D4 against ωB97M-V": {"on_each_member's_sign": {"agree": 13, "disagree": 0}, "on_each_pair's_order": {"agree": 73, "disagree": 0, "too_close_to_tell": 5}, "mean_difference": 0.0477, "mean_absolute_difference_as_percent_of_the_mean_size": 2.4, "mean_absolute_difference_in_changes_between_members_as_percent_of_their_mean_size": 8.2}, "B2GP-PLYP-D3(BJ) against ωB97M-V": {"on_each_member's_sign": {"agree": 13, "disagree": 0}, "on_each_pair's_order": {"agree": 75, "disagree": 0, "too_close_to_tell": 3}, "mean_difference": 0.222, "mean_absolute_difference_as_percent_of_the_mean_size": 6.4, "mean_absolute_difference_in_changes_between_members_as_percent_of_their_mean_size": 10.0}, "CCSD(T) against ωB97M-V": {"on_each_member's_sign": {"agree": 12, "disagree": 0}, "on_each_pair's_order": {"agree": 64, "disagree": 0, "too_close_to_tell": 2}, "mean_difference": 0.0383, "mean_absolute_difference_as_percent_of_the_mean_size": 3.0, "mean_absolute_difference_in_changes_between_members_as_percent_of_their_mean_size": 10.1}}}]}